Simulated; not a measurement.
{"formula": "MgNiO3", "space_group": "R-3", "property": "relaxed structure and formation energy", "method": {"name": "r²SCAN+U (U = 2.4 eV on Ni)", "program": "dft", "known_error": "On oxides and halides with a U in our tests, it missed measured formation enthalpies by 0.03 eV per atom and volumes by 1% on average. Its competing phases and elements may have used any of our builds. Put on one zero, their energies agreed within 0.13 meV per atom in nine of ten, but about one magnetic run in fifty ended in another state."}, "notes": ["A learned potential took the relaxation's first steps, and DFT finished it. No distortion of lower symmetry was looked for, except any that an order of spins or orbitals brings, so the crystal may be unstable against one.", "The hull is built from a list of measured and predicted phases of these elements, in the same method. Most of those were relaxed by a learned potential and then loosely by DFT, which in a few left the potential's cell as it was.", "The energies of the metals with a U, and of O₂, F₂ and Cl₂, each have a shift that is fitted to measured formation enthalpies.", "The formation energy is relative to hcp Mg, Ni's fitted energy and O₂'s fitted energy.", "Our list of phases has no other structure of this formula, so none was compared.", "In a compound of low-spin Fe, Co or Ni without moments, the gap in r²SCAN+U can be too wide as well as too narrow."], "values": {"formation_energy_eV_per_atom": -1.66, "energy_above_hull_meV_per_atom": 78, "band_gap_eV": 1.9, "gap_is_direct": false, "least_direct_gap_eV": 1.94, "density_g_per_cm3": 4.68, "volume_Å3_per_atom": 9.29, "magnetic_order": "none", "dimensions_of_bonding": 3, "is_polar": false, "nearest_neighbours_Å": {"Ni–O": 1.86, "Mg–O": 1.99}, "neighbours": {"Mg": "6 O (3 at 1.99 and 3 at 2.16 Å) [MgO₆ octahedron, angles 72 to 103°]", "Ni": "6 O (3 at 1.86 and 3 at 1.88 Å) [NiO₆ octahedron, angles 82 to 96°]", "O": "2 Ni at 1.86 and 1.88 Å and 2 Mg at 1.99 and 2.16 Å"}, "shortest_distances_of_other_pairs_Å": {"Mg–Ni": 2.71, "Ni–Ni": 2.82, "Mg–Mg": 2.91}, "lowest_mixture_of_other_formulas": [{"formula": "Mg4Ni3O8", "space_group": "I4/mmm", "share_of_atoms": 0.75, "formation_energy_eV_per_atom": -2.152, "structure_is_from": "our own calculations"}, {"formula": "O2", "share_of_atoms": 0.143}, {"formula": "Ni7O8", "space_group": "Fm-3m", "share_of_atoms": 0.107, "formation_energy_eV_per_atom": -1.166, "structure_is_from": "our own calculations"}], "energy_above_that_mixture_meV_per_atom": 78}, "structure": {"cell": {"a": 4.879, "c": 13.52}, "sites": [["Mg", "6c", 0, 0, 0.1393], ["Ni", "6c", 0, 0, 0.3396], ["O", "18f", 0.0182, 0.3778, 0.923]], "relaxed_in": "r²SCAN+U (U = 2.4 eV on Ni)", "before_relaxation": {"source": "a guess, made by putting other elements into another crystal's structure, and relaxing or resizing it with learned potentials", "space_group": "R-3", "cell": {"a": 4.883, "c": 13.502}, "sites": [["Mg", "6c", 0, 0, 0.1394], ["Ni", "6c", 0, 0, 0.3398], ["O", "18f", 0.0183, 0.3781, 0.9228]]}}, "notes_on_the_results": {"notes": ["Through its 6 O, Mg shares a face with 1 Ni, edges with 3 Mg, and corners with 9 Ni. Through its 6 O, Ni shares a face with 1 Mg, edges with 3 Ni, and corners with 9 Mg.", "The relaxed crystal is itself among the listed phases, one built by analogy with a form of MgMnO₃.", "No moments survive from a start with parallel spins.", "Occupations of the d shells' natural orbitals, out of 1 for each spin, with U = 2.4 eV on Ni: Ni, 1.00 × 2, 0.99, 0.52 × 2 in both spins.", "The band gap is indirect, from a point near k = (0.36, 0.16, 0.67) to a point near k = (0.6, −0.33, 1.05). The least direct gap lies at a point near k = (0.65, −0.28, 0.06). Here k is in the reciprocal axes of the conventional cell."]}, "run_times": {"relaxation_and_ground_state": ["The learned potential PET-OMat, first guess at the structure, which DFT may not use (10 atoms): 10 s on 4 vCPUs (AMD EPYC).", "r²SCAN+U single point, 3 runs (10 atoms): from 9 s (100 k-points, spin-polarised) to 15 s (432 k-points) on 4 vCPUs, summing to 37 s.", "r²SCAN+U relaxation (10 atoms, 100 k-points, 5 steps): 9 s on 4 vCPUs (AMD EPYC).", "r²SCAN+U single point with band energies, 3 runs (10 atoms, 432 k-points): from 11 s (bands at 39 k-points) to 22 s (bands at 140 k-points) on 4 vCPUs, summing to 48 s.", "Together these used 6.9 vCPU-minutes."]}}